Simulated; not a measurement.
{"formula": "Zn2P2Se6", "space_group": "C2/m", "property": "spin–orbit splittings at the band edges", "method": {"name": "r²SCAN with spin–orbit coupling", "program": "dft", "known_error": "In our tests on 11 semiconductors with no atom heavier than tellurium, r²SCAN's split-off energies were typically 5% under the measured ones (in Carrier and Wei, arXiv:cond-mat/0403409), while its gaps are usually too narrow, and its spin splittings have had only one test against measurement (Sakano et al., arXiv:1205.3005)."}, "notes": ["The bands, and so the gap, were made self-consistent with spin–orbit coupling, with no atom moved.", "The crystal has an inversion, which with time reversal keeps every level twofold, so no band's spins are split.", "Coordinates of k are in the reciprocal axes of the conventional cell.", "The remaining notes are on the crystal's structure and ground state.", "The gap in r²SCAN+rVV10 is typically 20 to 30% too narrow, by our tests."], "values": {"r²SCAN_gap_without_the_coupling_eV": 1.65, "r²SCAN_gap_with_the_coupling_eV": 1.65, "valence_top_at": "near k = (0.33, 1, −0.38)", "conduction_bottom_at": "Γ", "valence_spin_splitting_meV": 0, "valence_spin_splitting_coefficient_α_eV_Å": 0, "conduction_spin_splitting_meV": 0, "conduction_spin_splitting_coefficient_α_eV_Å": 0}, "structure": {"cell": {"a": 6.274, "b": 10.868, "c": 7.045, "beta": 106.91}, "sites": [["Zn", "4g", 0, 0.1673, 0], ["P", "4i", 0.4461, 0, 0.8353], ["Se", "4i", 0.2428, 0, 0.2477], ["Se", "8j", 0.25, 0.3311, 0.2487]], "relaxed_in": "r²SCAN+rVV10", "starting_structure": "a calculated one, made by putting other elements into a structure from the Materials Project or the Crystallography Open Database and relaxing it with the learned potential PET-OMat"}, "ground_state": {"method": "r²SCAN+rVV10", "program": "dft", "energy_above_hull_meV_per_atom": 0, "magnetic_order": "none"}, "notes_on_the_results": {"notes": ["Without the coupling, neither edge is a threefold level that lies clear of the other bands, so no split-off energy is given."]}, "run_times": {"this_property": ["r²SCAN single point, 2 runs (10 atoms): 8 s (45 k-points) and 10 s (180 k-points) on 4 vCPUs (AMD EPYC 9R45).", "r²SCAN single point with band energies, 3 runs (10 atoms, 45 k-points): from 6 s (bands at 22 k-points) to 19 s (bands at 98 k-points) on 4 vCPUs, summing to 34 s.", "r²SCAN+SOC single point with band energies (10 atoms, 45 k-points, with a search for the band edges over many further k-points): 15 s on 16 vCPUs (AMD EPYC).", "Together these used 7.5 vCPU-minutes."]}}